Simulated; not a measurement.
{"formula": "Ba2Ag5Ga4", "space_group": "Fmmm", "property": "relaxed structure and formation energy", "method": {"name": "r²SCAN", "program": "dft", "known_error": "On alloys and other crystals with few anions or none in our tests, it missed measured formation enthalpies by 0.05 eV per atom and volumes by 1.5% on average. Its competing phases and elements may have used any of our builds. Put on one zero, their energies agreed within 0.13 meV per atom in nine of ten, but about one magnetic run in fifty ended in another state."}, "notes": ["A learned potential took the relaxation's first steps, and DFT finished it. No distortion of lower symmetry was looked for, except any that an order of spins or orbitals brings, so the crystal may be unstable against one.", "The hull is built from a list of measured and predicted phases of these elements, in the same method. Most of those were relaxed by a learned potential and then loosely by DFT, which in a few left the potential's cell as it was.", "In our tests the cohesive energies of 22 transition metals missed by 0.4 eV per atom on average, and a compound carries its elements' errors in proportion.", "The states at the Fermi level are averaged over about 0.1 eV.", "A label such as Ag1 counts that element's sites, in the structure's order.", "The formation energy is relative to bcc Ba, fcc Ag and α-Ga.", "Our list of phases has no other structure of this formula, so none was compared."], "values": {"formation_energy_eV_per_atom": -0.251, "energy_above_hull_meV_per_atom": 72, "cohesive_energy_eV_per_atom": 2.96, "band_gap_eV": 0.0, "states_at_fermi_level_per_eV_per_atom": 0.53, "unenhanced_sommerfeld_coefficient_mJ_per_K2_per_mol_of_atoms": 1.25, "density_g_per_cm3": 7.11, "volume_Å3_per_atom": 23.22, "magnetic_order": "none", "dimensions_of_bonding": 3, "is_polar": false, "nearest_neighbours_Å": {"Ag–Ga": 2.63, "Ba–Ga": 3.44}, "neighbours": {"Ba": "8 Ga (4 at 3.44, 2 at 3.61 and 2 at 4.07 Å) and 10 Ag (4 at 3.49, 2 at 3.79 and 4 at 3.80 Å)", "Ag1": "4 Ga at 2.63 Å, 4 Ag at 3.03 Å and 4 Ba at 3.79 Å [icosahedron]", "Ag2": "4 Ga at 2.73 Å, 4 Ag (2 at 3.02 and 2 at 3.03 Å) and 4 Ba at 3.80 Å", "Ag3": "4 Ga at 2.68 Å, 2 Ag at 3.02 Å and 4 Ba at 3.49 Å", "Ga": "5 Ag (1 at 2.63, 2 at 2.68 and 2 at 2.73 Å), 3 Ga (1 at 3.29 and 2 at 3.60 Å) and 4 Ba (2 at 3.44, 1 at 3.61 and 1 at 4.07 Å)"}, "lowest_mixture_of_other_formulas": [{"formula": "BaAgGa3", "space_group": "Cmcm", "share_of_atoms": 0.606, "formation_energy_eV_per_atom": -0.433, "structure_is_by_analogy": true}, {"formula": "BaAg5", "space_group": "P6/mmm", "share_of_atoms": 0.341, "formation_energy_eV_per_atom": -0.164, "structure_is_from": "the Materials Project"}, {"formula": "BaAg13", "space_group": "Fm-3c", "share_of_atoms": 0.053, "formation_energy_eV_per_atom": -0.075, "structure_is_by_analogy": true}], "energy_above_that_mixture_meV_per_atom": 72}, "structure": {"cell": {"a": 6.032, "b": 10.492, "c": 16.14}, "sites": [["Ba", "8i", 0, 0, 0.3579], ["Ag", "4a", 0, 0, 0], ["Ag", "8e", 0.25, 0.25, 0], ["Ag", "8f", 0.25, 0.25, 0.25], ["Ga", "16m", 0, 0.1567, 0.1271]], "relaxed_in": "r²SCAN", "before_relaxation": {"source": "a calculated one from the Alexandria database", "space_group": "Fmmm", "cell": {"a": 6.219, "b": 10.597, "c": 16.029}, "sites": [["Ba", "8i", 0, 0, 0.36], ["Ag", "4a", 0, 0, 0], ["Ag", "8e", 0.25, 0.25, 0], ["Ag", "8f", 0.25, 0.25, 0.25], ["Ga", "16m", 0, 0.1545, 0.1285]]}}, "notes_on_the_results": {"notes": ["No lower state came from starting with parallel spins."]}, "run_times": {"relaxation_and_ground_state": ["The learned potential PET-MAD, first guess at the structure, which DFT may not use (11 atoms): 10 s on 4 vCPUs (Intel Xeon).", "r²SCAN single point, 5 runs (11 atoms): from 14 s (135 k-points, light settings) to 26 s (48 k-points, spin-polarised) on 4 vCPUs, summing to 95 s.", "r²SCAN relaxation, 2 runs (11 atoms): 9 s (144 k-points, 5 steps) and 24 s (324 k-points, 6 steps) on 16 vCPUs.", "r²SCAN single point with band energies (11 atoms, 192 k-points, bands at 147 k-points): 16 s on 16 vCPUs (AMD EPYC).", "Together these used 20 vCPU-minutes."]}}